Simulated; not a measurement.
{"formula": "As2SeS2", "space_group": "P2_1/c", "property": "dielectric response", "method": {"name": "r²SCAN perturbation theory for the field, and r²SCAN+rVV10 finite displacements for the vibrations, at 0 K", "program": "dft", "known_error": "In our tests against measurements, in r²SCAN, electronic permittivities of main-group and closed-shell compounds were typically 4% too high (65 crystals), and static ones under 20 were 4% off (85, mostly measured at room temperature)."}, "notes": ["In our tests on crystals that have gaps under 1.5 eV and no Pb or Bi, the electronic permittivity was up to 40% off.", "The indices and the reflectance, at normal incidence, hold well below the gap and above the vibrations, and the polarisability is by Clausius and Mossotti's relation. A single permittivity is a mean over directions, and the single index and the reflectance follow from the mean electronic permittivity. The principal indices are listed lowest first, and the birefringence is their spread.", "Tensors have x along a and y in the plane of a and b, and a Born tensor is that of the atom at its site's listed position, with a row for each direction of the field. An element's sites are numbered in the structure's order.", "The listed frequencies are harmonic, at Γ and transverse, with each degenerate set given once. Stability away from Γ wasn't calculated.", "The remaining notes are on the crystal's structure and ground state.", "The gap in r²SCAN+rVV10 is typically 20 to 30% too narrow, by our tests."], "caution": "Some of these results are doubtful; see the notes after them.", "values": {"static_permittivity": 11.8, "electronic_permittivity": 8.29, "ionic_permittivity": 3.55, "refractive_index": 2.88, "principal_refractive_indices": [2.542, 2.92, 3.142], "birefringence": 0.6, "reflectance_below_the_gap": 0.235, "electronic_polarisability_Å3_per_formula_unit": 20.4, "static_permittivity_tensor": [[8.63, 0, -2.39], [0, 12.3, 0], [-2.39, 0, 14.6]], "electronic_permittivity_tensor": [[6.73, 0, -0.91], [0, 8.53, 0], [-0.91, 0, 9.61]], "born_charges_e": [{"site": "As1", "mean": 2.22, "tensor": [[1.06, 0.1, -0.23], [0.76, 2.54, -1.18], [0.06, 0.3, 3.06]]}, {"site": "As2", "mean": 2.32, "tensor": [[2.1, 0.17, -0.63], [0.64, 2.02, 0.07], [-0.87, -0.57, 2.85]]}, {"site": "Se", "mean": -1.45, "tensor": [[-0.71, 0.32, 0.17], [0.29, -2.14, 0.31], [0.13, 0.08, -1.5]]}, {"site": "S1", "mean": -1.53, "tensor": [[-1.61, 0.04, 0.43], [-0.18, -0.99, 0.22], [1.07, -0.43, -1.99]]}, {"site": "S2", "mean": -1.56, "tensor": [[-0.83, 0.25, 0.26], [-0.01, -1.42, -0.81], [-0.39, -1.2, -2.42]]}], "infrared_active_frequencies_cm-1": [49, 69, 74, 90, 91, 100, 105, 106, 127, 135, 142, 153, 159, 160, 187, 215, 226, 241, 259, 291, 325, 333, 338, 352, 352, 367, 371], "permittivity_that_each_adds": [0.06, 0.0, 0.11, 0.43, 0.19, 0.48, 0.11, 0.03, 0.0, 0.03, 0.04, 0.04, 0.04, 0.06, 0.07, 0.43, 0.16, 0.02, 0.04, 0.85, 0.03, 0.06, 0.05, 0.08, 0.08, 0.07, 0.0], "other_optical_frequencies_cm-1": [44, 51, 62, 70, 74, 77, 85, 90, 92, 101, 111, 123, 131, 138, 148, 163, 168, 188, 212, 219, 243, 256, 291, 325, 332, 334, 353, 360, 371, 372], "highest_polar_longitudinal_frequency_cm-1": 374}, "measured": ["Measured on As40S40Se20 (amorphous): refractive index 2.55 (at 1550 nm)."], "structure": {"cell": {"a": 4.483, "b": 9.459, "c": 11.922, "beta": 107.48}, "sites": [["As", "4e", 0.053, 0.1288, 0.2786], ["As", "4e", 0.288, 0.673, 0.9832], ["Se", "4e", 0.1803, 0.0825, 0.6633], ["S", "4e", 0.0603, 0.7044, 0.5987], ["S", "4e", 0.3688, 0.6313, 0.3831]], "relaxed_in": "r²SCAN+rVV10", "starting_structure": "a calculated one from the Materials Project"}, "ground_state": {"method": "r²SCAN+rVV10", "program": "dft", "energy_above_hull_meV_per_atom": 20, "magnetic_order": "none"}, "notes_on_the_results": {"notes": ["Light that passes straight through the layers has indices of 2.920 and 3.142, which differ by 0.221. The least direct gap is only 1.38 eV in r²SCAN+rVV10, whose gaps are usually too narrow, so the electronic permittivity and the figures that grow with it may be too large. In our tests r²SCAN's ε∞ was 7% above measurement in GaAs, but 29% in Cu₂O, whose band edge has d states.", "For a field straight across the layers the static permittivity is 7.80. Of the 3.55 that the ions add to the mean permittivity, 0.85 comes from the vibration at 291 cm⁻¹ (kinetic energy 71% S and 29% As), 0.48 from that at 100 cm⁻¹ (56% Se and 35% As) and 0.43 from that at 215 cm⁻¹ (54% Se and 43% As). The lowest vibration that adds 0.1 or more is at 74 cm⁻¹ (50% As, 27% Se and 23% S), and adds 0.11. The polar vibrations' mean frequency, weighted by what each adds and taken over inverse squares, is 134 cm⁻¹. That leaves out those under 74 cm⁻¹, which together add only 0.06.", "The lowest optical vibration's kinetic energy is 54% As, 25% Se and 22% S, and the highest one's 73% S and 26% As.", "The structure's symmetry forbids piezoelectricity.", "The remaining notes are on the crystal's structure and ground state.", "The crystal's relaxation moved far from the starting structure.", "The crystal lies 20 meV per atom above another structure of this formula, one from our own calculations in space group P2_1/c too but with its atoms arranged differently."]}, "run_times": {"this_property": ["r²SCAN+rVV10 finite-difference Γ-point phonons with their ground state (20 atoms, 48 k-points): 6.8 min on 16 vCPUs (AMD EPYC).", "r²SCAN DFPT permittivity and Born charges with their ground state (20 atoms, 48 k-points, further k-points of its own for the field's response): 2.2 min on 16 vCPUs (AMD EPYC).", "Together these used 2.4 vCPU-hours."]}}